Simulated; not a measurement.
{"formula": "Ba6PtIn2", "space_group": "P2_1/c", "property": "electric field gradients and quadrupole couplings", "method": {"name": "r²SCAN", "program": "dft", "known_error": "These runs use the DFT code's usual PAW data, as the ground state did."}, "notes": ["The gradients are for atoms at rest. Vzz is the tensor's principal value of largest size. A coupling is the size of eQVzz/h, for the isotope's tabulated quadrupole moment Q (Stone, IAEA, INDC(NDS)-0833, 2021). A site's number counts its element's sites in the structure's order.", "Spin–orbit coupling is left out, which can move the gradients at and beside Pt and In. In our tests it moved some heavy elements' by next to nothing, and Bi's in Bi₂Se₃ by over half.", "We haven't compared a gradient at Pt with measurement, so the known error doesn't cover it.", "The gradients are those of the magnetic state, whose order, uneven filling of the orbitals or slight distortion can give a site a gradient or an asymmetry that the structure's symmetry forbids. Where it makes a site's atoms differ, the largest is given. An NQR line leaves out the hyperfine field of that order, which would split it.", "The remaining notes are on the crystal's structure and ground state.", "r²SCAN can give a metal moments that are too large, or that the real one lacks, and can choose the wrong order."], "caution": "Some of these results are doubtful; see the notes after them.", "structure": {"cell": {"a": 8.062, "b": 9.066, "c": 14.201, "beta": 124.18}, "sites": [["Ba", "4e", 0.1113, 0.1926, 0.4415], ["Ba", "4e", 0.2633, 0.6724, 0.4439], ["Ba", "4e", 0.3606, 0.029, 0.2504], ["Pt", "2a", 0, 0, 0], ["In", "4e", 0.2132, 0.1004, 0.7481]], "relaxed_in": "r²SCAN", "starting_structure": "a calculated one from the Alexandria database"}, "values": {"sites": {"Ba1": {"Vzz_1e21_V_per_m2": 7.31, "asymmetry": 0.2, "isotope": "137Ba", "quadrupole_coupling_size_MHz": 41.7, "highest_NQR_line_MHz": 21.0}, "Ba2": {"Vzz_1e21_V_per_m2": -4.18, "asymmetry": 0.34, "isotope": "137Ba", "quadrupole_coupling_size_MHz": 23.9, "highest_NQR_line_MHz": 12.2}, "Ba3": {"Vzz_1e21_V_per_m2": -5.42, "asymmetry": 0.36, "isotope": "137Ba", "quadrupole_coupling_size_MHz": 30.9, "highest_NQR_line_MHz": 15.8}, "Pt": {"Vzz_1e21_V_per_m2": -5.52, "asymmetry": 0.89, "Vzz_axis": "at 76° to its shortest bond (to Ba)"}, "In": {"Vzz_1e21_V_per_m2": -5.78, "asymmetry": 0.12, "isotope": "115In", "quadrupole_coupling_size_MHz": 108, "highest_NQR_line_MHz": 18.0}}}, "ground_state": {"method": "r²SCAN", "program": "dft", "energy_above_hull_meV_per_atom": 31, "magnetic_order": "ferromagnetic"}, "notes_on_the_results": {"notes": ["By Löwdin's projections in the DFT code, Pt's d orbitals hold 9.20 electrons, and dxy + dx²−y² − (dxz + dyz)/2 − dz² is −0.02, with z along the axis of Vzz. These counts move charge from anions to cations, so they compare only between sites with like neighbours, and to about 0.03 electron. A positive imbalance makes Vzz more positive, but uneven p orbitals, which aren't counted, often outweigh it.", "The gradient at Pt is what is left of large parts that cancel.", "At Ba1, Ba2, Ba3 and In, a coarser mesh of k-points may change the gradient by up to a quarter, or by 0.04 × 10²¹ V/m² where it is small.", "Where the asymmetry is near 1, Vzz's sign and axis say little."]}, "run_times": {"this_property": ["r²SCAN single point with electric field gradients (18 atoms, 240 k-points, spin-polarised): 4.0 min on 16 vCPUs (Intel Xeon).", "r²SCAN single point with electric field gradients on a coarser k-mesh as a check (18 atoms, 120 k-points, spin-polarised): 5.0 min on 16 vCPUs (Intel Xeon).", "r²SCAN single point (18 atoms, 120 k-points, spin-polarised): 3.1 min on 16 vCPUs (AMD EPYC).", "Together these used 3.2 vCPU-hours."]}}